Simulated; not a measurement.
{"material": "amorphous Ge₃₂As₂₉Se₃₉", "nominal_atomic_percent": {"As": 29.0, "Ge": 32.0, "Se": 39.0}, "how_its_cells_were_made": "A learned potential (a NEP) cooled 6 melts of about 100 atoms (starting temperature 1200 K) at 0.7 K/ps, under 0.3 GPa, and another, PET-MAD, annealed them. VASP, in r²SCAN+rVV10 without spin, then relaxed each glass's atoms and volume at 0 K. The melts were cooled under a load, which was chosen to bring six trial glasses near their measured densities. So fast a quench leaves more disorder than a real glass has, and the composition may really crystallise or unmix.", "cell": "Number 1 of 6. One cell's values scatter about the glass's.", "atoms_in_the_cell": {"As": 28, "Ge": 31, "Se": 38}, "structure": {"method": "A learned potential's quench, last relaxed in r²SCAN+rVV10 by our DFT code.", "cubic_cell_side_angstrom": 13.788, "positions_angstrom": {"As": [[13.53, 1.78, 7.48], [13.13, 6.48, 12.09], [8.68, 3.04, 4.08], [10.74, 6.13, 9.34], [13.45, 11.98, 13.43], [2.75, 13.49, 6.7], [8.54, 5.73, 6.43], [13.71, 6.22, 6.47], [10.59, 11.73, 2.47], [2.25, 5.52, 6.95], [3.13, 2.94, 13.76], [13.26, 6.37, 9.55], [12.26, 9.95, 2.2], [7.31, 6.88, 9.61], [1.65, 5.66, 1.36], [5.13, 13.04, 10.87], [8.22, 6.01, 2.34], [5.43, 7.63, 6.51], [6.21, 5.46, 5.52], [7.75, 7.94, 7.35], [0.28, 11.64, 2.04], [11.7, 3.42, 6.9], [13.25, 4.23, 5.12], [10.8, 5.71, 11.82], [9.95, 4.29, 2.35], [5.44, 4.53, 7.74], [4.93, 6.73, 8.84], [7.82, 4.66, 8.57]], "Ge": [[7.61, 11.36, 4.04], [3.08, 2.69, 11.34], [12.5, 9.21, 4.57], [11.79, 5.44, 3.53], [8.05, 5.84, 13.68], [13.24, 1.16, 9.9], [12.65, 8.72, 9.81], [3.74, 10.27, 3.9], [11.61, 1.83, 1.09], [2.08, 8.66, 8.55], [4.37, 10.72, 10.69], [2.48, 6.78, 3.42], [0.7, 7.81, 4.78], [7.18, 13.16, 9.41], [1.64, 3.31, 7.92], [9.44, 8.26, 2.46], [5.16, 4.22, 0.18], [4.85, 0.94, 0.13], [8.58, 10.47, 6.94], [6.02, 9.96, 13.71], [1.04, 0.2, 13.44], [5.83, 1.56, 2.34], [10.43, 0.33, 11.12], [10.59, 1.96, 5.22], [6.44, 2.63, 12.64], [11.52, 13.15, 0.64], [11.64, 12.95, 4.32], [5.23, 13.13, 6.24], [11.96, 10.57, 6.7], [4.85, 13.75, 3.91], [3.4, 9.35, 0.05]], "Se": [[2.32, 8.95, 6.09], [5.39, 3.88, 2.56], [9.65, 12.91, 12.96], [8.57, 3.76, 12.5], [12.02, 12.89, 9.84], [6.05, 9.24, 11.4], [10.38, 8.53, 9.18], [6.15, 12.59, 12.98], [1.65, 4.19, 10.21], [5.29, 2.9, 10.49], [6.12, 10.91, 6.09], [1.68, 0.53, 10.98], [13.05, 6.37, 1.69], [5.74, 6.4, 13.29], [4.48, 7.99, 3.04], [3.52, 1.86, 7.57], [6.77, 0.66, 7.42], [13.52, 12.09, 5.46], [2.51, 0.08, 4.31], [12.92, 8.9, 12.16], [2.31, 7.13, 13.42], [3.01, 4.82, 4.77], [8.54, 1.24, 10.08], [5.48, 11.82, 2.55], [10.01, 13.56, 5.96], [1.95, 9.86, 2.03], [10.78, 7.41, 4.52], [8.21, 1.22, 2.54], [3.76, 10.45, 8.46], [3.01, 13.18, 0.68], [2.36, 10.34, 11.88], [0.02, 10.31, 8.48], [11.78, 2.32, 11.4], [12.35, 1.37, 3.59], [9.5, 7.48, 12.69], [8.44, 11.18, 9.31], [0.18, 2.19, 0.59], [7.61, 8.9, 3.99]]}}, "density": {"method": "The volume that VASP's r²SCAN+rVV10 gave after the learned potential's quench.", "known_error": "It was about 4% under the measured density in 32 chalcogenide glasses and films.", "g_per_cm3": 4.66}, "thermal_conductivity": {"method": "Calculated by the harmonic theory of Allen and Feldman, in r²SCAN+rVV10 without spin, by our plane-wave PAW DFT code. That relaxed the cell's atoms again at its volume, to 0.003 eV/Å, and found its force constants by perturbation theory, at 300 eV and Γ. They were interpolated to 4×4×4 wavevectors, with the long-ranged forces of the Born charges. A mode's diffusivity sums its couplings to the others by the heat flux, and we gave that sum's delta function a Gaussian's standard deviation of 0.46 meV, which is four spacings of the lower half of the modes. The modes have Bose–Einstein statistics, and the structure is frozen at every temperature. Anharmonicity, the long free paths of sound waves, any electrons' heat and a film's interfaces are left out.", "known_error": "It usually reads low, and it failed its check on changes. For about 35 chalcogenide glasses and films at room temperature, it gave a median of about 0.75 of the measured value, and 0.6 to 1.15 for eight in ten. Most bulk selenides read about 0.7, as did Ge₂Sb₂Te₅, the best-measured film, while one laboratory's films and two Te-rich glasses mostly read high. It followed the changes among bulk Ge–Ga–Se glasses, but among like tellurides it did worse than assuming none. Other temperatures are unchecked, and many such glasses soften or crystallise below 600 K.", "at_300_k_w_per_m_k": 0.179, "along_x_y_and_z_at_300_k_w_per_m_k": [0.189, 0.169, 0.178], "by_temperature_w_per_m_k": {"100 K": 0.158, "150 K": 0.17, "200 K": 0.175, "250 K": 0.177, "300 K": 0.179, "400 K": 0.18, "500 K": 0.181, "600 K": 0.181}}, "dielectric_response": {"method": "Perturbation theory in r²SCAN+rVV10 by our DFT code, on one shifted k-point, with the ions' part from the harmonic modes at Γ. One soft mode can dominate that part in a cell.", "known_error": "These weren't checked against measurements, and defect levels in a quenched cell's gap can inflate them. In 99 chalcogenide cells the electronic constant was a median 6% above that of a method in VASP, and the static one 9%. In this cell, the program warned that the k-points may be too few for this response.", "electronic_dielectric_constant": 10.8, "static_dielectric_constant": 14.9, "mean_born_charges_e": {"As": 0.02, "Ge": 1.96, "Se": -1.61}}, "run_times": ["r²SCAN+rVV10 relaxation, perturbation theory with a field and Allen–Feldman sums in our DFT code (97 atoms): 805 s on 16 vCPUs (AMD EPYC)."]}